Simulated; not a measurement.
{"formula": "Mg3CdTe4", "space_group": "P-43m", "property": "a dopant's or impurity's charge states, levels and formation energy", "of": {"defect": "interstitial P"}, "series": ["Guests between the atoms in Mg3CdTe4 (P-43m)", "P between the atoms in different crystals"], "results": {"r²SCAN+rVV10": {"method": {"name": "r²SCAN+rVV10 supercell at one k-point, searched from several starting structures in PBEsol, corrected for its size, and set against HSE06's band edges, with the energies of the states that are stable or nearly so from a larger supercell of 96 atoms", "program": "VASP 6.6.1 for the supercells and the alignment of the band edges, and our DFT code for the host's permittivities, gap in HSE06 and competing phases, with our own scripts for the search, the relaxations and the size correction", "known_error": "As it's run here, against 10 measured levels of interstitials (all in Si or Ge), this method was 0.08 eV off on average, or 7% of the gap (18% at worst), where guessing mid-gap is 27% off. Any that it didn't find in the gap (2) count as at its edge. That passed our mark. The tests of the method as it's run here weren't blind: the calculation, and our rules for which values count, were refined after results on those cases had been seen, though nothing was fitted to them. Localised holes have come out as much as 0.8 eV too deep, which for Zn in Ga₂O₃ was 108% of the measured depth. Formation energies were checked only for 8 interstitial 3d metals in Si, and were 0.43 eV (16%) from measured ones on average, and mostly too low.", "formation_energies": "They are VASP's, all lowered by 0.02 eV, which is our DFT code's difference from it on single points at a charge of −1, each with its own elements. That is because VASP's PAW files here are lighter."}, "values": {"host_band_gap_in_HSE06_eV": 2.75, "stable_charges": [3, 1, 0, -1], "transition_levels": [{"charges": "+3/+1", "above_valence_band_eV": 0.26, "below_conduction_band_eV": 2.49}, {"charges": "+1/0", "above_valence_band_eV": null, "below_conduction_band_eV": null}, {"charges": "0/-1", "rests_on": "the carrier's orbital in the distorted cell without it, which avoids self-interaction", "above_valence_band_eV": 1.55, "below_conduction_band_eV": 1.2, "kind": "hole localised at the defect"}], "formation_energy_with_fermi_level_at_valence_band_top_eV": {"+4": 1.54, "+3": 0.88, "+2": 1.26, "+1": 1.4, "0": 2.42, "-1": 3.98, "-2": 7.55, "-3": 10.03}, "formation_energy_with_fermi_level_in_mid_gap_eV": 2.42, "growth_for_these_energies": {"favours_the_defect": "most", "chemical_potentials_from_elements_at_0_K_eV": {"P": -0.01}, "in_equilibrium_with": ["solid MgP₄ from the Materials Project", "solid MgTe₂ from the Materials Project", "solid MgTe from the Materials Project"]}, "unpaired_electrons": {"+3": 0, "+1": 0, "0": 1, "-1": 0}, "capture_of_a_carrier": {"charge_before": 0, "captures": "electron", "zero_phonon_line_eV": 1.2, "relaxation_energy_eV": 0.3, "mean_phonon_energy_meV": 31, "huang_rhys_factor": 9.6, "classical_barrier_to_nonradiative_capture_eV": 0.69, "emission_peak_if_radiative_eV": 0.9, "emission_width_at_300_K_eV": 0.31}}, "bader_charges": {"method": "Bader's partition of r²SCAN+rVV10's density in our DFT code, on VASP's structures and spins, in units of e. They are usually much smaller than formal charges.", "by_the_cell's_charge": {"+3": {"guest": 0.08, "nearest_neighbours": [{"element": "Te", "count": 4, "mean_charge": -0.89, "in_the_perfect_crystal": -1.36}]}, "+1": {"guest": -0.38, "nearest_neighbours": [{"element": "Cd", "count": 1, "mean_charge": 0.58, "in_the_perfect_crystal": 0.62}, {"element": "Te", "count": 2, "mean_charge": -0.92, "in_the_perfect_crystal": -1.36}]}, "−1": {"guest": -1.17, "nearest_neighbours": [{"element": "Mg", "count": 2, "mean_charge": 1.62, "in_the_perfect_crystal": 1.6}, {"element": "Cd", "count": 1, "mean_charge": 0.6, "in_the_perfect_crystal": 0.62}, {"element": "Te", "count": 1, "mean_charge": -0.9, "in_the_perfect_crystal": -1.36}]}}}, "second_code": {"method": "Our DFT code repeated the stable states in r²SCAN+rVV10 as single points on VASP's structures and spins, with its own PAW files and its own energies of the elements. It then searched each for a lower electronic state, with the spin free and the atoms held. The structures, the band edges, any change in a larger supercell and any hydrogen-like estimate are taken from the first calculation, so those aren't checked. For a localised carrier only the closed shell at its structure was repeated, since its energy is taken from that.", "levels_above_valence_band": {"(+3/+1)": {"VASP_eV": 0.26, "dft_eV": 0.26, "difference_as_percent_of_the_gap": -0.1}, "(0/−1)": {"VASP_eV": 1.55, "dft_eV": 1.55, "difference_as_percent_of_the_gap": -0.1}}, "formation_energy_from_the_elements_in_mid_gap": {"VASP_eV": 2.44, "dft_eV": 2.42, "difference_as_percent": -0.9}, "search_by_charge": {"+3": "It found no state more than 0.05 eV lower.", "+1": "It found no state more than 0.05 eV lower.", "−1": "It found no state more than 0.05 eV lower."}}, "g0w0": {"method": "Our DFT code ran G₀W₀ from r²SCAN, without spin–orbit coupling, on the host's own cell, with a k-mesh of 3×3×3, and on the defect's closed shells, with the supercell's 48 sites and one k-point. A closed shell's quasiparticle gives the level with the atoms held, and our own code corrects that for the cell's size, taking its charge as a point. VASP's energy of the relaxation that follows is added where an electron leaves, and subtracted where one arrives. A level that takes several electrons at once is the mean of its steps. These levels weren't converged in the cell's size or checked against measurements, and a d or f level can depend strongly on the functional from which G₀W₀ starts.", "host's_gap_eV": 3.29, "levels": {"(+3/+1)": {"r²SCAN+rVV10's_level_as_percent_of_HSE06's_gap": 9, "G₀W₀'s_level_above_its_valence_band_eV": 0.47, "as_percent_of_its_gap": 14, "steps": [{"from_charge": 3, "to_charge": 2, "G₀W₀'s_level_with_the_atoms_held_eV": 1.42, "r²SCAN+rVV10's_relaxation_energy_eV": 0.8, "change_in_a_larger_supercell_eV": 0.06, "doubt": "The guest has a host atom's site at a charge of +3 but not at +2, so this relaxation energy includes that rearrangement."}, {"from_charge": 1, "to_charge": 2, "G₀W₀'s_level_with_the_atoms_held_eV": 0.01, "r²SCAN+rVV10's_relaxation_energy_eV": 0.26, "change_in_a_larger_supercell_eV": -0.01}]}}}}, "HSE06": {"method": {"name": "HSE06 supercell at one k-point, with the atoms relaxed from where r²SCAN+rVV10 left them after a search in PBEsol, and corrected for its size, with r²SCAN+rVV10's changes of energy in a larger supercell of 96 atoms", "program": "Our DFT code, after the semilocal runs in VASP 6.6.1, with our own scripts for the search, the relaxations and the size correction", "known_error": "As it's run here, against 9 measured levels of interstitials (all in Si or Ge), this method was 0.13 eV off on average, or 12% of the gap (28% at worst), where guessing mid-gap is 26% off. Any that it didn't find in the gap (2) count as at its edge. That missed our pass mark, since it lacked over a fifth of the levels. It gave no value for 1 more. The tests of the method as it's run here weren't blind: the calculation, and our rules for which values count, were refined after results on those cases had been seen, though nothing was fitted to them. It usually binds a localised hole less deeply than the study in r²SCAN does."}, "values": {"host_band_gap_eV": 2.75, "stable_charges": [3, 1, 0, -1], "transition_levels": [{"charges": "+3/+1", "above_valence_band_eV": 0.25, "below_conduction_band_eV": 2.5}, {"charges": "+1/0", "above_valence_band_eV": 1.28, "below_conduction_band_eV": 1.47}, {"charges": "0/-1", "above_valence_band_eV": 1.3, "below_conduction_band_eV": 1.45}], "capture_of_a_carrier": {"charge_before": 0, "captures": "electron", "zero_phonon_line_eV": 1.45, "relaxation_energy_eV": 0.34, "mean_phonon_energy_meV": 31, "huang_rhys_factor": 11.1, "classical_barrier_to_nonradiative_capture_eV": 0.89, "emission_peak_if_radiative_eV": 1.11, "emission_width_at_300_K_eV": 0.33}}}, "DD-RSH-CAM": {"method": {"name": "DD-RSH-CAM supercell at one k-point, with the atoms relaxed from where r²SCAN+rVV10 left them after a search in PBEsol, and corrected for its size, with r²SCAN+rVV10's changes of energy in a larger supercell of 96 atoms", "program": "Our DFT code, after the semilocal runs in VASP 6.6.1, with our own scripts for the search, the relaxations and the size correction", "known_error": "As it's run here, against 9 measured levels of interstitials (all in Si or Ge), this method was 0.23 eV off on average, or 20% of the gap (54% at worst), and mostly too high, where guessing mid-gap is 26% off. Any that it didn't find in the gap (2) count as at its edge. That missed our pass mark, since it lacked over a fifth of the levels. It gave no value for 1 more. The tests of the method as it's run here weren't blind: the calculation, and our rules for which values count, were refined after results on those cases had been seen, though nothing was fitted to them. Localised holes have come out over 1 eV too deep, which for Li in MgO is over 150% of the measured depth."}, "values": {"host_band_gap_eV": 3.36, "stable_charges": [3, 1, 0, -1], "transition_levels": [{"charges": "+3/+1", "above_valence_band_eV": 0.55, "below_conduction_band_eV": 2.81}, {"charges": "+1/0", "above_valence_band_eV": 1.58, "below_conduction_band_eV": 1.77}, {"charges": "0/-1", "above_valence_band_eV": 1.61, "below_conduction_band_eV": 1.75}], "capture_of_a_carrier": {"charge_before": 0, "captures": "electron", "zero_phonon_line_eV": 1.75, "relaxation_energy_eV": 0.36, "mean_phonon_energy_meV": 32, "huang_rhys_factor": 11.3, "classical_barrier_to_nonradiative_capture_eV": 1.34, "emission_peak_if_radiative_eV": 1.39, "emission_width_at_300_K_eV": 0.34}}}}, "agreement": "The functionals r²SCAN+rVV10, HSE06 and DD-RSH-CAM agree that this defect can turn positive (a donor level) or negative (an acceptor level), and that it is stable at a charge of +3, +1, 0 and −1. A level counts here however deep it is, and needn't dope the crystal. Of the levels that can be compared, (0/−1) differs most: r²SCAN+rVV10, HSE06 and DD-RSH-CAM put it 56%, 47% and 48% of the way up their gaps, and differ by 9% of the gap. Levels that aren't settled in r²SCAN+rVV10 are left out of this comparison, and may differ more. These results aren't independent: the hybrids start from r²SCAN+rVV10's structures and spins, or from each other's, and try no other charge, and r²SCAN+rVV10 takes HSE06's band edges.", "formation_energy_from_the_elements_in_mid_gap": {"about": "The guest comes from its element at 0 K, and any atom that it replaces returns to its own, so no compound limits their chemical potentials. The Fermi level is in the middle of HSE06's gap, and each method has its own lowest charge there. The elements have r²SCAN's structures and magnetic orders in each method, but for weak moments and moves worth under 0.05 eV, and any change that r²SCAN found in a larger supercell is added in each. Unless it's noted otherwise, the r²SCAN and rev-vdW-DF2 values are VASP's, shifted by our DFT code's difference from it on single points in r²SCAN. The HSE06 value comes from the same code and supercells as its levels, with no dispersion forces. The rev-vdW-DF2 value comes from single points in VASP on r²SCAN's structures and spins, at each charge within 0.5 eV of the lowest in r²SCAN. HSE06's and rev-vdW-DF2's formation energies haven't been checked against measurements. The charge in mid-gap is 0 in r²SCAN+rVV10, −1 in HSE06.", "r²SCAN+rVV10": {"program": "VASP, shifted towards our DFT code", "charge": 0, "energy_eV": 2.42}, "HSE06": {"program": "our DFT code", "charge": -1, "energy_eV": 2.63, "by_charge_with_fermi_level_at_valence_band_top_eV": {"+3": 0.92, "+1": 1.42, "0": 2.7, "−1": 4.01}}, "rev-vdW-DF2": {"no_value": "In r²SCAN the state in mid-gap has a localised carrier that this functional isn't expected to hold, so it wasn't run."}, "agreement": {"on_the_sign": "they agree", "spread_eV": 0.21, "spread_as_percent_of_the_mean_size": 8}}, "explaining_quantities": {"about": "These are for the first supercell, and the charges that came out stable, except those whose energy is only an estimate. Each functional relaxes from the last one's structure, and stops once it's predicted to gain under 8 meV more (16 in r²SCAN, after its first step), so distances may be a few hundredths of an Å off its own minimum, or still the last one's. One k-point can split bonds that should be equal, by as much as 6% for a soft centre in a narrow gap, and so a splitting of that size doesn't show a real distortion. A guest's move off its site may be false too. Orbitals are Kohn–Sham ones at the supercell's one k-point, which misses the band edges, and count from that functional's own valence-band top with no correction for the cell's charge, so they aren't transition levels. The nearest atoms needn't all be bonded.", "host_band_edges_on_r²SCAN+rVV10's_structure_with_the_mean_potentials_aligned": {"r²SCAN+rVV10": {"valence_band_top_eV": 0.0, "conduction_band_bottom_eV": 2.4}, "HSE06": {"valence_band_top_eV": -0.29, "conduction_band_bottom_eV": 2.46}}, "host_static_permittivity_in_r²SCAN_principal_values": [7.9, 7.9, 7.9], "r²SCAN+rVV10": {"moments_and_shares": "within VASP's atomic spheres", "by_charge": {"+3": {"nearest_atoms_Å": {"Te": [2.61, 2.64, 2.75, 3.03]}, "largest_move_of_a_host_atom_Å": 3.21, "the_cell's_moment_μB": 0, "highest_filled_orbital": {"eV": 0.07, "percent_on_the_guest": 16}, "lowest_empty_orbital": {"eV": 1.47, "percent_on_the_guest": 43}}, "+1": {"nearest_atoms_Å": {"Cd": [2.5], "Te": [2.55, 2.55], "Mg": [3.35]}, "largest_move_of_a_host_atom_Å": 1.14, "the_cell's_moment_μB": 0, "highest_filled_orbital": {"eV": 0.3, "percent_on_the_guest": 28}, "lowest_empty_orbital": {"eV": 2.01, "percent_on_the_guest": 39}}, "0": {"nearest_atoms_Å": {"Te": [2.43], "Cd": [2.52], "Mg": [2.61, 2.64]}, "largest_move_of_a_host_atom_Å": 1.4, "percent_of_the_trapped_carrier_on_the_guest": 33}, "-1": {"nearest_atoms_Å": {"Cd": [2.48], "Mg": [2.51, 2.51], "Te": [2.52]}, "largest_move_of_a_host_atom_Å": 1.42, "the_cell's_moment_μB": 0, "highest_filled_orbital": {"eV": 0.91, "percent_on_the_guest": 30}, "lowest_empty_orbital": {"eV": 3.21, "percent_on_the_guest": 3}}}}, "HSE06": {"moments_and_shares": "Hirshfeld's and Voronoi's, in our DFT code", "by_charge": {"+3": {"nearest_atoms_Å": {"Te": [2.55, 2.57, 2.64, 3.24]}, "largest_move_of_a_host_atom_Å": 3.21, "the_cell's_moment_μB": 0, "highest_filled_orbital": {"eV": 0.15, "percent_on_the_guest": 12}, "lowest_empty_orbital": {"eV": 1.98, "percent_on_the_guest": 34}}, "+1": {"nearest_atoms_Å": {"Cd": [2.5], "Te": [2.53, 2.54], "Mg": [3.37]}, "largest_move_of_a_host_atom_Å": 1.13, "the_cell's_moment_μB": 0, "highest_filled_orbital": {"eV": 0.28, "percent_on_the_guest": 27}, "lowest_empty_orbital": {"eV": 2.57, "percent_on_the_guest": 31}}, "0": {"nearest_atoms_Å": {"Te": [2.42], "Cd": [2.53], "Mg": [2.63, 2.66]}, "largest_move_of_a_host_atom_Å": 1.41, "the_cell's_moment_μB": 1, "moment_on_the_guest_μB": 0.36, "highest_filled_orbital": {"eV": 0.47, "percent_on_the_guest": 23}, "lowest_empty_orbital": {"eV": 1.43, "percent_on_the_guest": 32}}, "-1": {"nearest_atoms_Å": {"Cd": [2.48], "Mg": [2.5, 2.51], "Te": [2.51]}, "largest_move_of_a_host_atom_Å": 1.46, "the_cell's_moment_μB": 0, "highest_filled_orbital": {"eV": 0.9, "percent_on_the_guest": 27}, "lowest_empty_orbital": {"eV": 3.66, "percent_on_the_guest": 3}}}}, "DD-RSH-CAM": {"moments_and_shares": "Hirshfeld's and Voronoi's, in our DFT code", "by_charge": {"+3": {"nearest_atoms_Å": {"Te": [2.53, 2.55, 2.62, 3.28]}, "largest_move_of_a_host_atom_Å": 3.21, "the_cell's_moment_μB": 0, "highest_filled_orbital": {"eV": 0.15, "percent_on_the_guest": 12}, "lowest_empty_orbital": {"eV": 2.53, "percent_on_the_guest": 33}}, "+1": {"nearest_atoms_Å": {"Cd": [2.51], "Te": [2.52, 2.52], "Mg": [3.38]}, "largest_move_of_a_host_atom_Å": 1.14, "the_cell's_moment_μB": 0, "highest_filled_orbital": {"eV": 0.3, "percent_on_the_guest": 27}, "lowest_empty_orbital": {"eV": 3.16, "percent_on_the_guest": 31}}, "0": {"nearest_atoms_Å": {"Te": [2.4], "Cd": [2.55], "Mg": [2.63, 2.66]}, "largest_move_of_a_host_atom_Å": 1.38, "the_cell's_moment_μB": 1, "moment_on_the_guest_μB": 0.37, "highest_filled_orbital": {"eV": 0.52, "percent_on_the_guest": 23}, "lowest_empty_orbital": {"eV": 2.0, "percent_on_the_guest": 32}}, "-1": {"nearest_atoms_Å": {"Cd": [2.5], "Mg": [2.5, 2.51], "Te": [2.5]}, "largest_move_of_a_host_atom_Å": 1.45, "the_cell's_moment_μB": 0, "highest_filled_orbital": {"eV": 0.94, "percent_on_the_guest": 27}, "lowest_empty_orbital": {"eV": 4.28, "percent_on_the_guest": 3}}}}}, "structure": {"host": {"relaxed_in": "r²SCAN+rVV10", "relaxed_by": "our DFT code", "cell": {"a": 6.458}, "sites": [["Mg", "3c", 0, 0.5, 0.5], ["Cd", "1a", 0, 0, 0], ["Te", "4e", 0.2529, 0.2529, 0.2529]], "starting_structure": "an ordered model of a disordered alloy, made by putting other elements into a structure from the Materials Project or the Crystallography Open Database and relaxing it with the learned potential PET-OMat"}, "defect_in_r²SCAN+rVV10": {"supercell_vectors_Å": [[6.458, -6.458, 6.458], [6.458, -6.458, -6.458], [6.458, 12.917, 0.0]], "the_16_nearest_atoms_from_the_guest_by_charge_Å": {"+3": [["Te", 1.51, 1.46, 1.56], ["Te", 1.55, -1.55, -1.47], ["Te", -1.61, -1.59, 1.56], ["Te", -1.85, 1.68, -1.71], ["Mg", -3.31, 0.01, -0.04], ["Cd", -0.21, -3.14, -3.08], ["Mg", 3.16, 3.16, -0.06], ["Mg", 3.17, 0.07, -3.2], ["Cd", -0.15, 3.21, 3.2], ["Mg", 3.18, -3.27, 0.11], ["Mg", 3.19, -0.09, 3.26], ["Mg", -3.33, 0.01, 3.35], ["Cd", 0.08, 3.35, -3.34], ["Mg", -3.3, -3.41, -0.06], ["Mg", -3.37, -0.06, -3.39], ["Mg", -3.39, 3.38, 0.01]], "+1": [["Cd", 0.68, -0.72, -2.3], ["Te", 2.29, 0.8, 0.81], ["Te", -0.83, -2.28, 0.81], ["Mg", -2.25, 2.26, -1.01], ["Mg", 0.67, 2.58, 2.27], ["Mg", -2.62, -0.69, 2.29], ["Te", -1.15, 1.1, -3.31], ["Te", -0.94, 0.92, 3.8], ["Te", -4.07, 0.76, 0.45], ["Te", -0.75, 4.1, 0.43], ["Mg", 3.8, 2.39, -1.14], ["Mg", -2.44, -3.81, -1.14], ["Te", 2.5, -2.54, -3.05], ["Mg", 0.9, -4.02, 2.26], ["Mg", 4.01, -0.91, 2.3], ["Te", 2.47, -2.49, 3.91]], "0": [["Te", 1.67, 1.73, -0.32], ["Cd", -0.92, -0.91, -2.17], ["Mg", 2.12, -0.91, 1.22], ["Mg", -0.92, 2.17, 1.19], ["Te", -2.63, -2.63, -0.56], ["Te", 0.66, -2.66, 2.81], ["Te", -2.66, 0.72, 2.79], ["Mg", -4.1, -0.93, 1.06], ["Mg", -1.0, -4.13, 1.11], ["Cd", -0.94, -0.91, 4.34], ["Te", 3.83, -2.4, -0.45], ["Te", -2.48, 3.82, -0.47], ["Te", 0.73, -2.5, -3.81], ["Te", -2.53, 0.74, -3.8], ["Mg", 2.7, 2.75, -2.65], ["Te", 3.89, 0.69, 2.73]], "-1": [["Cd", -0.79, -0.82, -2.2], ["Mg", 2.11, -0.85, 1.07], ["Mg", -0.82, 2.14, 1.03], ["Te", 1.78, 1.76, -0.35], ["Te", -2.54, -2.57, -0.61], ["Te", -2.6, 0.79, 2.78], ["Te", 0.75, -2.62, 2.8], ["Mg", -3.99, -0.88, 1.04], ["Mg", -0.94, -4.05, 1.1], ["Cd", -0.89, -0.86, 4.28], ["Te", -2.43, 3.85, -0.51], ["Te", 3.9, -2.37, -0.48], ["Te", -2.48, 0.74, -3.85], ["Te", 0.8, -2.47, -3.87], ["Mg", 2.74, 2.75, -2.61], ["Te", 3.93, 0.66, 2.75]]}}}, "notes": {"on all the methods": ["Charges from +5 to −3 were calculated, in a supercell of 48 atoms whose images lie 11.2 Å apart. There, at one mean-value k-point, away from Γ, VASP relaxed 214 defect structures with PBEsol, and then, with r²SCAN+rVV10, the best at each charge that the defect held. A relaxation stops, often at its first step in the second functional, once it is predicted to gain under 4 meV more in the first or 8 meV in the second (16 after its first step), and that gain is counted. One that runs out of steps may have up to 50 meV left. The size correction (after Kumagai and Oba) uses a static permittivity of 7.9. Of the structures in PBEsol, 120 began from random places, at charges of +3, +2, +1, 0 and −1. An earlier best structure at each such charge was also relaxed further in PBEsol, towards a tolerance of 0.2 meV. Where PBEsol left other forms near the best there, the lowest few were relaxed in r²SCAN+rVV10 too. Last, 19 in PBEsol began from the best structure of a nearby charge. That stage found no clearly lower state that is counted.", "Only its likeliest places and some random ones were calculated, so a lower one may have been missed.", "A guest that takes a host atom's site, and leaves that atom between the others, can count as this defect too, but the search often misses such forms. The values aren't compared with those of the two as separate defects, which may cost less.", "At a charge of +3 it has in effect taken one Mg's site in the first supercell, so the atom without a site is the host's.", "Only the nearest neighbours are listed, so longer bonds may be left out.", "Every value leaves out spin–orbit coupling, which in r²SCAN+rVV10 narrows the host's gap by 0.26 eV (11%).", "The host was relaxed with its symmetry kept. On a coarser k-mesh that both codes took, VASP's gap with the supercell's PAW files differs from our DFT code's in HSE06 by −0.081 eV (−3.0%), and in DD-RSH-CAM by −0.085 eV (−2.5%). The conduction-band bottom is set by our DFT code's gap, so depths below it from VASP's cells would change by as much against VASP's own.", "DD-RSH-CAM's share of exact exchange comes from the electronic permittivity in r²SCAN, and wasn't made self-consistent. Fitted to the screening in the random-phase approximation on r²SCAN's bands, its inverse range is 1.11 Å⁻¹.", "The search can still miss a lower structure. In 91 settled defects of a random sample, twelve further random starting structures at each charge that they held lowered the least energy at some Fermi level by over 0.1 eV in 11, in r²SCAN's first supercell. The median of those falls was 0.4 eV (17% of the gap), and the largest 1.9 eV. Counting unstable charges too, 27 of 424 states fell by over 0.1 eV. This record's search had one more round than was tested there, and how often that still misses a structure wasn't measured.", "To scale any error here, 0.1 eV is 3.6% of this crystal's gap in HSE06. The tests and other runs of ours that the methods' notes cite mostly used earlier builds of the programs."], "on r²SCAN+rVV10": ["Aligned by the mean electrostatic potential, HSE06's valence-band top lies 0.29 eV below r²SCAN+rVV10's, and its conduction-band bottom 0.06 eV above r²SCAN+rVV10's, whose gap is 2.40 eV with the supercell's settings. Unless it is said below, a deep level stays put while those edges move, so its depth changes by that edge's shift.", "With r²SCAN+rVV10, VASP also relaxed the states that are stable or nearly so in a larger supercell, of 96 atoms whose images lie 15.8 Å apart, and corrected them likewise. That changed their energies by −0.04 eV at +3, +0.02 eV at +2, +0.01 eV at +1, −0.02 eV at 0, −0.01 eV at 0 with the hole trapped and −0.03 eV at −1. The results include those changes, while the structures and the relaxation that follows a capture are the first cell's. Any other charge takes the change of the nearest one that was repeated without a trapped carrier. Counting from the valence-band top, the first cell alone gave (+3/+1) at 0.24 eV; (+1/0) unsettled at 1.04 eV; (0/−1) at 1.57 eV.", "The level (+3/+1) takes more than one electron at once (negative U), and there the charge +2 lies 0.12 eV higher. The level (+1/0) isn't settled, since if the localised hole comes out too deep, it comes out too near the valence band. The crossing (+1/−1) doesn't depend on that, and lies 1.29 eV above the valence-band top. At the level (0/−1) the hole is localised on and around one Te (one with 3 Mg neighbours). Its energy is taken from the orbital that it empties, in the distorted cell with that orbital filled, since r²SCAN would spread it out, and moves with the valence-band top from r²SCAN to HSE06.", "At a charge of −1, it has 1 Cd at 2.48 Å, 2 Mg at 2.51 Å and 1 Te at 2.52 Å, and one Te atom has moved 1.4 Å away from it. At a charge of +1, it has 1 Cd at 2.50 Å and 2 Te at 2.55 Å, and one Cd atom has moved 1.1 Å away from it. At a charge of +3, it has 4 Te at 2.61 to 3.03 Å, and one Mg atom has moved 3.2 Å away from it. At a charge of 0 the defect has the localised hole. 42% of its orbital is on one Te, with 33% on one P nearby. The Te's 3 bonds to Mg, of 2.65 to 2.99 Å, lengthen by between 0.07 and 0.11 Å.", "At a charge of −3 it or the atoms near it can rearrange, but the best such structure that was found misses being stable by 0.55 eV where it comes nearest: it has 6 Mg at 2.63 to 2.68 Å.", "These energies put the crystal 1 meV per atom above its competing phases of other formulas, which is within the functional's error, so it is taken as level with them, which narrows the chemical potentials' range or fixes them.", "At a charge of 0 the defect can capture an electron from the conduction-band bottom, which frees 1.20 eV. The atoms then move, by 2.8 amu^½ Å in mass-weighted distance, and give 0.30 eV to phonons, so the emission peaks at 0.90 eV. Of that relaxation, 0.08 eV is the correction for the cell's size, mostly for the ions' polarisation beyond it. The motion and its forces are only those within the cell. By the forces that set off that motion, the phonons' mean energy is 31 meV, and so the Huang–Rhys factor is 9.6. That makes the band 0.23 eV wide at half its height in the cold, and 0.31 eV at 300 K. The two states' parabolas cross 0.69 eV up, which is the classical barrier to capture without light. Any error in HSE06's gap passes into these energies. Stiff modes rule the phonons' mean energy, so the Huang–Rhys factor is a lower bound. In our tests of an earlier version of this method in GaN, emission peaks were 0.15 to 0.9 eV too low, or 4 to 26% of its gap.", "At a charge of +5 at least one starting structure didn't settle, or moved atoms too far out for this cell, and is left out. That near the valence-band top, and at so high a charge, (+3/+1) may not lie in the gap at all, given the error of the correction for the cell's size.", "These numbers aren't settled, and are only for information. Counted from the valence-band top, the runs put the level (+1/0) at 1.02 eV.", "With the Fermi level at the valence-band top, the formation energy is 2.50 eV at a charge of +5. By these runs that charge is never stable, and in a larger cell the defect may not keep it.", "At a charge of +4, where it isn't stable, the last carriers may be the band's own, which only so small a cell holds near the defect. The size correction reaches 3.3 eV in the first supercell, so the energy at a charge of +4 and +3 is less sure. The level (+3/+1) lies inside r²SCAN's own valence band, and would leave the gap if it moved with that edge to HSE06's. The charge 0 is stable by only 0.27 eV, which is within this method's error, so it may not be stable at all. HSE06 often makes so wide a gap too narrow, by a few tenths of an eV or, in the widest, by over 2 eV, so levels may lie further from one edge or both than is given, and one just inside the true gap may be missed. The edges' error also passes into the formation energies of charged states, and of those with a shallow or localised carrier.", "The chemical potentials rest on energies at 0 K in r²SCAN+rVV10, by our DFT code, of the elements, the host and any competing phases, each relaxed within its symmetry and searched for lower magnetic states in small cells. Those phases were picked from lists of known and predicted crystals by earlier calculations and learned potentials' estimates, so one may have been missed. Unmeasured cells that seem to be only the host with a little of the guest weren't counted."], "on HSE06": ["Our DFT code then relaxed the perfect cell and ten of the defect's structures in HSE06, on the same lattice but without dispersion forces. The perfect cell's atoms hardly moved. The valence-band top and the gap of 2.75 eV are HSE06's by our DFT code for the crystal's own cell, whose atoms were relaxed likewise, but on a k-mesh and with its symmetry kept. That hardly changed the gap.", "At each structure's end our DFT code searched for a lower electronic state, with the net spin free. The atoms were held in that search, so it can miss a state that is lower only once they have moved. For the states that count it found none more than 0.03 eV lower.", "With r²SCAN+rVV10, VASP also relaxed the states that are stable or nearly so in a larger supercell, of 96 atoms whose images lie 15.8 Å apart, and corrected them likewise. That changed their energies by −0.04 eV at +3, +0.02 eV at +2, +0.01 eV at +1, −0.01 eV at 0 and −0.03 eV at −1. HSE06 wasn't run in that cell, and its energies at those charges are given the same changes. Any other charge takes the change of the nearest one that was repeated without a trapped carrier. Where its own hole is spread and not trapped, that state takes the change of the one without it.", "As the Fermi level rises through the gap, the defect's charge goes from +3 to +1, then 0, then −1. (+3/+1) lies 0.25 eV above the valence-band top and 2.50 eV below the conduction-band bottom. It takes more than one electron at once (negative U), and there the charge +2 lies 0.24 eV higher. (+1/0) lies 1.28 eV above the valence-band top and 1.47 eV below the conduction-band bottom. (0/−1) lies 1.30 eV above the valence-band top and 1.45 eV below the conduction-band bottom.", "Counting from the valence-band top, the study from r²SCAN+rVV10's energies, in the same gap, has (+3/+1) at 0.26 eV; (+1/0) unsettled at 1.02 eV; (0/−1) at 1.55 eV. That study's energy at a charge of 0 isn't plain r²SCAN's, whose self-interaction tends to spread a carrier. The trapped hole's energy is taken from its orbital, as calculated in the same structure without that carrier.", "At a charge of −1, it has 1 Cd at 2.48 Å, 2 Mg at 2.51 Å and 1 Te at 2.51 Å, and one Te atom has moved 1.5 Å away from it. At a charge of 0, with one unpaired electron and 71% of the atoms' spin on one Te and one P, it has 1 Te at 2.42 Å, 1 Cd at 2.53 Å and 2 Mg at 2.64 Å, and one Te atom has moved 1.4 Å away from it. At a charge of +1, it has 1 Cd at 2.50 Å and 2 Te at 2.54 Å, and one Cd atom has moved 1.1 Å away from it. At a charge of +3, it has 3 Te at 2.55 to 2.64 Å, and one Mg atom has moved 3.2 Å away from it.", "At a charge of −3 it can rearrange, but the best such structure that was found misses being stable by 0.60 eV where it comes nearest: it has 6 Mg at 2.63 to 2.68 Å.", "The defect's own relaxation in HSE06 gained 0.03 eV at +5, 0.02 eV at +4, 0.07 eV at +3, 0.01 eV at +2, 0.01 eV at +1, 0.01 eV at 0, 0.02 eV at −1, 0.01 eV at −2 and 0.00 eV at −3. With self-interaction taken out, the study in r²SCAN traps a hole 1.55 eV from the valence-band top, at a charge of 0. Methods can differ by half an eV or more on such a carrier, even on one structure.", "At a charge of 0 the defect can capture an electron from the conduction-band bottom, which frees 1.45 eV. The atoms then move, by 2.6 amu^½ Å in mass-weighted distance, and give 0.34 eV to phonons, so the emission peaks at 1.11 eV. Of that relaxation, 0.09 eV is the correction for the cell's size, mostly for the ions' polarisation beyond it. The motion and its forces are only those within the cell. By the forces that set off that motion, the phonons' mean energy is 31 meV, and so the Huang–Rhys factor is 11. That makes the band 0.24 eV wide at half its height in the cold, and 0.33 eV at 300 K. The two states' parabolas cross 0.89 eV up, which is the classical barrier to capture without light. Any error in HSE06's gap passes into these energies. Stiff modes rule the phonons' mean energy, so the Huang–Rhys factor is a lower bound. This hybrid's light, as it's calculated here, wasn't checked against measurement.", "At a charge of +5 at least one starting structure didn't settle, or moved atoms too far out for this cell, and is left out. That near the valence-band top, and at so high a charge, (+3/+1) may not lie in the gap at all, given the error of the correction for the cell's size.", "The charge 0 is stable by only 0.01 eV, which is within this method's error, so it may not be stable at all. HSE06 often makes so wide a gap too narrow, by a few tenths of an eV or, in the widest, by over 2 eV, so levels may lie further from one edge or both than is given, and one just inside the true gap may be missed.", "The search can miss holes that are trapped on separate anions, and the hybrid was given a further start for them only where its notes say so, on one choice of atoms. So a state with several holes may lie lower than any here, by some tenths of an eV or more, which would move or add levels on the valence band's side."], "on DD-RSH-CAM": ["Our DFT code then relaxed the perfect cell and ten of the defect's structures in DD-RSH-CAM, on the same lattice but without dispersion forces. The perfect cell's atoms moved by up to 0.01 Å, which gained 0.00 eV, and the defect's structures were given the same moves beforehand. The valence-band top and the gap of 3.36 eV are DD-RSH-CAM's by our DFT code for the crystal's own cell, whose atoms were relaxed likewise, but on a k-mesh and with its symmetry kept. That narrowed the gap by 0.01 eV. DD-RSH-CAM's share of exact exchange falls from 100% at short range to 18% at long range, which is the inverse of the crystal's electronic permittivity, and is half way between at 0.4 Å.", "At each structure's end our DFT code searched for a lower electronic state, with the net spin free. The atoms were held in that search, so it can miss a state that is lower only once they have moved. For the states that count it found none more than 0.03 eV lower.", "With r²SCAN+rVV10, VASP also relaxed the states that are stable or nearly so in a larger supercell, of 96 atoms whose images lie 15.8 Å apart, and corrected them likewise. That changed their energies by −0.04 eV at +3, +0.02 eV at +2, +0.01 eV at +1, −0.01 eV at 0 and −0.03 eV at −1. DD-RSH-CAM wasn't run in that cell, and its energies at those charges are given the same changes. Any other charge takes the change of the nearest one that was repeated without a trapped carrier. Where its own hole is spread and not trapped, that state takes the change of the one without it.", "As the Fermi level rises through the gap, the defect's charge goes from +3 to +1, then 0, then −1. (+3/+1) lies 0.55 eV above the valence-band top and 2.81 eV below the conduction-band bottom. It takes more than one electron at once (negative U), and there the charge +2 lies 0.26 eV higher. (+1/0) lies 1.58 eV above the valence-band top and 1.77 eV below the conduction-band bottom. (0/−1) lies 1.61 eV above the valence-band top and 1.75 eV below the conduction-band bottom.", "Counting from the valence-band top, the study from r²SCAN+rVV10's energies, in HSE06's gap of 2.8 eV, has (+3/+1) at 0.26 eV; (+1/0) unsettled at 1.02 eV; (0/−1) at 1.55 eV. That puts (+3/+1) 2.49 eV and (0/−1) 1.20 eV below HSE06's conduction-band bottom. That study's energy at a charge of 0 isn't plain r²SCAN's, whose self-interaction tends to spread a carrier. The trapped hole's energy is taken from its orbital, as calculated in the same structure without that carrier.", "At a charge of −1, it has 2 Mg at 2.50 Å, 1 Cd at 2.50 Å and 1 Te at 2.50 Å, and one Te atom has moved 1.4 Å away from it. At a charge of 0, with one unpaired electron and 73% of the atoms' spin on one P and one Te, it has 1 Te at 2.40 Å, 1 Cd at 2.55 Å and 2 Mg at 2.64 Å, and one Te atom has moved 1.4 Å away from it. At a charge of +1, it has 1 Cd at 2.51 Å and 2 Te at 2.52 Å, and one Cd atom has moved 1.1 Å away from it. At a charge of +3, it has 3 Te at 2.53 to 2.62 Å, and one Mg atom has moved 3.2 Å away from it.", "At a charge of −3 it can rearrange, but the best such structure that was found misses being stable by 0.19 eV where it comes nearest: it has 6 Mg at 2.63 to 2.68 Å.", "The defect's own relaxation in DD-RSH-CAM gained 0.04 eV at +5, 0.02 eV at +4, 0.10 eV at +3, 0.02 eV at +2, 0.01 eV at +1, 0.02 eV at 0, 0.02 eV at −1, 0.02 eV at −2 and 0.00 eV at −3. With self-interaction taken out, the study in r²SCAN traps a hole 1.55 eV from the valence-band top, at a charge of 0. Methods can differ by half an eV or more on such a carrier, even on one structure.", "At a charge of 0 the defect can capture an electron from the conduction-band bottom, which frees 1.75 eV. The atoms then move, by 2.6 amu^½ Å in mass-weighted distance, and give 0.36 eV to phonons, so the emission peaks at 1.39 eV. Of that relaxation, 0.09 eV is the correction for the cell's size, mostly for the ions' polarisation beyond it. The motion and its forces are only those within the cell. By the forces that set off that motion, the phonons' mean energy is 32 meV, and so the Huang–Rhys factor is 11. That makes the band 0.25 eV wide at half its height in the cold, and 0.34 eV at 300 K. The two states' parabolas cross 1.3 eV up, which is the classical barrier to capture without light. Any error in DD-RSH-CAM's gap passes into these energies. Stiff modes rule the phonons' mean energy, so the Huang–Rhys factor is a lower bound. This hybrid's light, as it's calculated here, wasn't checked against measurement.", "At a charge of +5 at least one starting structure didn't settle, or moved atoms too far out for this cell, and is left out.", "The charge 0 is stable by only 0.02 eV, which is within this method's error, so it may not be stable at all.", "The search can miss holes that are trapped on separate anions, and the hybrid was given a further start for them only where its notes say so, on one choice of atoms. So a state with several holes may lie lower than any here, by some tenths of an eV or more, which would move or add levels on the valence band's side."]}, "run_times": ["HSE06 single point, with a search for lower states, in our DFT code, 2 runs (48 to 49 atoms): 87 to 160 s each on 8 vCPUs (AMD EPYC).", "HSE06 relaxation, with a search for lower states, in our DFT code, 11 runs (48 to 49 atoms): 78 to 1,253 s each on 8 vCPUs (AMD EPYC, Intel Xeon).", "HSE06 band edges of the host in our DFT code (8 atoms): 6 s on 16 vCPUs (AMD EPYC).", "HSE06 relaxation of the host's own cell in our DFT code (8 atoms): 12 s on 8 vCPUs (Intel Xeon).", "HSE06 band edges of the host in our DFT code (8 atoms): 13 s on 8 vCPUs (Intel Xeon).", "DD-RSH-CAM single point, with a search for lower states, in our DFT code, 2 runs (48 to 49 atoms): 216 to 226 s each on 8 vCPUs (AMD EPYC, Intel Xeon).", "DD-RSH-CAM relaxation, with a search for lower states, in our DFT code, 11 runs (48 to 49 atoms): 153 to 2,072 s each on 8 vCPUs (AMD EPYC, Intel Xeon).", "DD-RSH-CAM band edges of the host in our DFT code (8 atoms): 9 s on 16 vCPUs (AMD EPYC).", "DD-RSH-CAM relaxation of the host's own cell in our DFT code (8 atoms): 51 s on 8 vCPUs (Intel Xeon).", "DD-RSH-CAM band edges of the host in our DFT code (8 atoms): 52 s on 8 vCPUs (Intel Xeon).", "HSE06 single point of a reference in our DFT code (4 atoms): 9 s on 8 vCPUs (AMD EPYC).", "r²SCAN+rVV10 single point, with a search for lower states, in our DFT code, 5 runs (48 to 49 atoms): 113 to 395 s each on 8 vCPUs (Intel Xeon).", "r²SCAN+rVV10 single point of a reference in our DFT code (4 atoms): 6 s on 8 vCPUs (Intel Xeon).", "G₀W₀ of the host in our DFT code (8 atoms): 9 s on 16 vCPUs (AMD EPYC).", "G₀W₀ of a doped supercell in our DFT code, 2 runs (49 atoms): 72 to 90 s each on 16 vCPUs (AMD EPYC)."]}